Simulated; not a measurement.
{"film": "amorphous In–Ga oxide (In:Ga = 1:2)", "defect": "an oxygen vacancy", "method": "Plane-wave PAW DFT in VASP 6.6.1, with the potentials In_d, Ga_d_GW, Zn, O and H, at 450 eV, in a periodic amorphous cell of about 72 metal atoms, made self-consistent at the one k-point (¼, ¼, ¼). Each run begins with a rough one in PBEsol, which in a charged cell gives a BRMIX warning, as it starts from neutral atoms. Every run is a single point at a structure that r²SCAN relaxed in our DFT code, in a cell that a learned potential had quenched. A defect's structure is a minimum from a search about one site. It needn't be the lowest there, nor its charge the stable one. The cell has one defect for about 100 O, and a uniform background cancels any charge. Its O are matched to the perfect film's by the least movement, which also names any vacant site, and a distance from the defect is from the nearest of that site and its H. The O K edge is the absorption of X-rays by one O's 1s electron, in the dipole approximation, as the mean of three polarisations. The cell is made self-consistent, without spin, with a whole 1s electron or half of one taken from that O and from the cell, in the meta-GGA r²SCAN or LAK. With that density held, the empty levels are found at four special k-points. A line's energy is its level, plus the cost in total energy of the whole hole in the same functional, plus one constant for each method, which puts crystalline ZnO's highest peak at 537.6 eV, the median of seven published spectra, which span 1.1 eV. Lines are Gaussians, 1 eV wide at half height, and there are no vibrations or excitations of a second electron. Everything is for 528 to 548 eV. The edge is where the cross-section first reaches 0.25 Mb, the mean energy is weighted by it, and a peak is a maximum that stands out by 3% of the highest. An initial-state shift is the depth of r²SCAN's 1s level with no hole, less the mean in the perfect cell. For that, the levels of the half of the atoms that lie furthest from the defect are aligned with the perfect cell's. The O is the hydroxyl's, or at a vacancy the one within 4 Å whose level the vacancy changes most, up or down. It's compared with the O at the same site of the perfect film. A film's spectrum would be the mean over all its O. The initial-state shifts aren't corrected for the charged defect's periodic images or background. In, Ga and Zn count as bonded to O within 2.65, 2.35 and 2.5 Å, and to H within 2.45, 2.2 and 2.25, and H to O within 1.3.", "film's_making": "The film is modelled by 8 cubic, periodic and stoichiometric cells of 180 atoms, with no surface and no hydrogen of their own. A learned potential cooled each from a melt, at 10 K/ps from 1,900 to 700 K, at no pressure. r²SCAN relaxed the cells to zero pressure, though a cube keeps a shear stress of about 1 GPa, and aged them: it put a vacancy (neutral, and +2) or a proton at each O, or a hydride beside each metal atom, relaxed, undid that and relaxed again, and kept any form that was over 0.04 eV lower with no O–O or metal–metal bond. A wider search can still find lower ones. A sputtered or ALD film isn't made so, and its structure may differ.", "known_errors": "At three sites in r²SCAN with a whole hole, a 3×3×3 mesh in place of the four k-points changed the cross-section by 1% on average, and moved the edge and peaks by at most 0.1 eV, though a faint peak can come or go. No larger cell was tried, and no second code has repeated a spectrum.", "lab_check": "Six measured peaks of crystalline β-Ga₂O₃, In₂O₃ and Mg(OH)₂ were compared with our nearest ones. On the scale that we had fixed beforehand, from the highest peaks of ZnO and MgO, r²SCAN's with a whole hole were 1.0 eV off on average, or 30% of the peaks' spacing, which misses our bar of 15%. That matched different peaks of MgO, so after seeing the spectra we set the scale here on ZnO alone. On it the miss is 0.5 eV (15%) with a whole hole in either functional, which is no fresh test. Half a hole does as well on the oxides, but gives no separate first peak in the hydroxide. The heights weren't checked, and we found no measured spectrum of a film like these or of a defect.", "series": "O K edges: oxygen vacancies in amorphous In–Ga oxide (In:Ga = 1:2)", "cell": {"name": "cell 6, site 160", "atoms_with_no_defect": "In24 Ga48 O108", "side_Å": 13.07, "film's_density_g/cm³": 5.82}, "charge": "+2", "metals_about_the_vacant_site_in_the_perfect_film": "InGa2", "atoms_within_4_Å_of_the_defect_or_described_below,_by_their_numbers_in_this_cell,_xyz_in_Å": "the vacant site: 0.00 0.00 0.00; O 123: 1.33 0.60 1.18; Ga 52: -0.10 -0.18 2.01; O 145: 1.01 -0.09 -2.02; Ga 46: -0.05 -1.58 -1.73; In 10: 2.12 1.08 -0.66; O 159: -1.93 -0.03 1.57; O 155: -0.86 -2.37 -0.24; O 112: -1.86 1.20 -1.33; Ga 64: -2.54 1.34 0.38; Ga 35: -0.50 2.23 -2.08; O 81: 0.61 -1.75 2.60; O 136: 1.16 2.73 -1.44; O 120: -1.56 2.78 1.10; O 130: -1.50 -1.20 -2.84; O 89: -0.12 1.10 3.35; O 165: 1.30 -2.91 -1.65; Ga 26: 2.23 1.88 2.31; O 131: -3.53 -0.94 -0.84; In 23: -2.90 -2.44 0.40; O 78: 3.78 -0.20 -0.54; Ga 37: -3.08 0.10 -2.43", "O": "atom 145", "is": "the most changed O within 4 Å", "neighbours_(and_how_many_O_each_metal_has)": "Ga at 1.85 Å (4 O), Ga at 1.92 Å (4 O), In at 2.11 Å (5 O)", "from_the_defect_Å": 2.26, "in_the_perfect_film": "Ga at 1.82 Å (4 O), Ga at 1.91 Å (5 O), In at 2.12 Å (6 O)", "moved_from_there_Å": 0.31, "initial-state_shift_in_r²SCAN_eV": 0.53, "of_which_the_change_from_the_perfect_film_eV": 1.03, "absorption_in_the_perfect_film": {"cross-section_in_Mb_at_every_0.5_eV_from_528_eV": {"r²SCAN, whole hole": "0.00 0.00 0.00 0.00 0.00 0.01 0.03 0.09 0.20 0.37 0.56 0.70 0.78 0.81 0.73 0.61 0.56 0.61 0.69 0.79 0.92 1.01 0.94 0.80 0.68 0.66 0.68 0.64 0.56 0.48 0.40 0.38 0.40 0.41 0.41 0.37 0.33 0.34 0.36 0.38 0.36", "r²SCAN, half a hole": "0.00 0.00 0.00 0.00 0.00 0.02 0.07 0.14 0.24 0.37 0.49 0.59 0.71 0.78 0.74 0.62 0.58 0.61 0.65 0.80 1.03 1.14 1.09 0.95 0.87 0.88 0.90 0.87 0.74 0.60 0.53 0.51 0.52 0.53 0.49 0.43 0.42 0.42 0.44 0.44 0.42", "LAK, whole hole": "0.00 0.00 0.00 0.00 0.00 0.01 0.03 0.10 0.21 0.37 0.55 0.67 0.76 0.77 0.70 0.60 0.56 0.61 0.68 0.76 0.90 0.98 0.90 0.76 0.63 0.61 0.64 0.62 0.54 0.47 0.41 0.38 0.39 0.40 0.40 0.36 0.33 0.34 0.36 0.37 0.36"}, "peaks_in_eV_(and_Mb)": {"r²SCAN, whole hole": "534.4 (0.81), 538.5 (1.01), 544.8 (0.41)", "r²SCAN, half a hole": "534.6 (0.78), 538.5 (1.14), 541.0 (0.91)", "LAK, whole hole": "534.3 (0.78), 538.5 (0.98), 541.1 (0.65)"}, "edge_eV": {"r²SCAN, whole hole": 532.15, "r²SCAN, half a hole": 532.06, "LAK, whole hole": 532.12}, "mean_energy_eV": {"r²SCAN, whole hole": 539.1, "r²SCAN, half a hole": 539.49, "LAK, whole hole": 539.09}}, "absorption_with_the_defect": {"cross-section_in_Mb_at_every_0.5_eV_from_528_eV": {"r²SCAN, whole hole": "0.00 0.00 0.00 0.00 0.00 0.00 0.01 0.03 0.10 0.29 0.61 0.89 0.96 0.91 0.92 0.95 0.90 0.71 0.60 0.72 0.96 1.06 0.99 0.81 0.60 0.48 0.46 0.46 0.44 0.39 0.33 0.29 0.27 0.28 0.30 0.31 0.31 0.29 0.27 0.27 0.29", "r²SCAN, half a hole": "0.00 0.00 0.00 0.00 0.00 0.00 0.02 0.06 0.15 0.29 0.49 0.70 0.80 0.84 0.86 0.98 1.00 0.82 0.73 0.86 1.11 1.30 1.30 1.07 0.80 0.67 0.68 0.66 0.58 0.49 0.41 0.37 0.36 0.37 0.37 0.37 0.34 0.32 0.32 0.33 0.32", "LAK, whole hole": "0.00 0.00 0.00 0.00 0.00 0.00 0.01 0.04 0.12 0.35 0.67 0.87 0.88 0.84 0.89 0.94 0.89 0.68 0.59 0.72 0.94 1.00 0.93 0.77 0.58 0.46 0.43 0.44 0.42 0.38 0.32 0.28 0.26 0.27 0.29 0.30 0.30 0.28 0.27 0.27 0.29"}, "peaks_in_eV_(and_Mb)": {"r²SCAN, whole hole": "533.9 (0.96), 535.5 (0.95), 538.5 (1.06), 545.7 (0.31)", "r²SCAN, half a hole": "535.8 (1.02), 538.7 (1.33)", "LAK, whole hole": "533.7 (0.89), 535.6 (0.95), 538.4 (1.00), 545.7 (0.31)"}, "edge_eV": {"r²SCAN, whole hole": 532.42, "r²SCAN, half a hole": 532.38, "LAK, whole hole": 532.32}, "mean_energy_eV": {"r²SCAN, whole hole": 538.48, "r²SCAN, half a hole": 538.89, "LAK, whole hole": 538.44}}, "change_from_the_perfect_film_eV": {"edge": {"r²SCAN, whole hole": 0.27, "r²SCAN, half a hole": 0.32, "LAK, whole hole": 0.2}, "mean energy": {"r²SCAN, whole hole": -0.62, "r²SCAN, half a hole": -0.6, "LAK, whole hole": -0.65}}, "run_times": ["r²SCAN ground state, with core levels and field gradients, in VASP, 2 runs (179 to 180 atoms): 742 to 831 s each on 16 vCPUs (AMD EPYC, Intel Xeon).", "r²SCAN single point with a core hole, and its absorption at that density, in VASP, 2 runs (179 to 180 atoms): 2,227 to 3,428 s each on 16 vCPUs (AMD EPYC).", "r²SCAN single point with half a core hole, and its absorption at that density, in VASP, 2 runs (179 to 180 atoms): 2,418 to 2,631 s each on 16 vCPUs (Intel Xeon).", "LAK single point with a core hole, and its absorption at that density, in VASP, 2 runs (179 to 180 atoms): 3,460 to 3,686 s each on 16 vCPUs (AMD EPYC, Intel Xeon).", "LAK ground state, with core levels and field gradients, in VASP, 2 runs (179 to 180 atoms): 710 to 842 s each on 16 vCPUs (Intel Xeon)."]}